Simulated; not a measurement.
{"formula": "Rb4CdBr6", "space_group": "R-3c", "property": "phonon spectrum", "method": {"name": "harmonic phonons by finite displacements in r²SCAN+rVV10", "program": "The DFT code for the forces and phonopy 4.13 for the interpolation, with our own scripts for the force constants and sums", "known_error": "In our tests of r²SCAN on insulators without moments, the highest optical frequency at Γ, without any longitudinal shift, was typically 1.3% from the measured one (91 crystals) and the entropy at 298 K 1.2% (62), with nine in ten within about 6 and 4%, but one soft polar mode was 30% too low."}, "notes": ["The force constants are from frozen waves at 4 distinct wavevectors, on a superlattice that is at least 18 Å across.", "The LO–TO splitting is from Born charges and ε∞ found by perturbation theory with r²SCAN.", "The optical frequencies at Γ are without the shift of the longitudinal modes.", "The sums over the modes are given whether or not the crystal survives to each temperature, and leave out anharmonicity and thermal expansion.", "An instability between the calculated wavevectors could be missed, as could a weak one to a uniform strain.", "The Debye temperature is that of a Debye spectrum with the same mean frequency, and can lie far from the usual one, which rests on the sound waves.", "The dispersion's lines are in the reciprocal axes of the conventional cell, and run from Γ up to the wave that doubles the primitive cell. A point with * is interpolated, which is least sure for the lowest branches, and can make a real mode imaginary. At ζ = 0 the longitudinal modes have their shift for that direction.", "Wavevectors q are in the reciprocal axes of the conventional cell.", "The remaining notes are on the crystal's structure and ground state.", "The gap of a halide in r²SCAN+rVV10 is typically 25 to 35% too narrow, by our tests."], "structure": {"cell": {"a": 12.919, "c": 16.189}, "sites": [["Rb", "6a", 0, 0, 0.25], ["Rb", "18e", 0.3773, 0, 0.25], ["Cd", "6b", 0, 0, 0], ["Br", "36f", 0.0304, 0.1908, 0.4]], "relaxed_in": "r²SCAN+rVV10", "starting_structure": "a measured one from the Crystallography Open Database"}, "values": {"has_imaginary_modes": false, "highest_frequency_cm-1": 151, "optical_frequencies_at_gamma_cm-1": [23, 23, 46, 48, 48, 49, 51, 51, 53, 53, 56, 57, 57, 58, 58, 60, 64, 64, 65, 65, 70, 70, 71, 72, 72, 75, 75, 80, 80, 83, 85, 87, 87, 87, 88, 88, 90, 90, 91, 91, 93, 93, 97, 97, 98, 103, 103, 105, 106, 108, 108, 112, 113, 113, 123, 123, 127, 133, 134, 134, 135, 135, 138], "highest_longitudinal_frequency_at_gamma_cm-1": 151, "frequencies_at_zone_boundary_cm-1": {"q = (1/2, 0, 1/2)": [24, 24, 26, 26, 42, 42, 42, 42, 47, 47, 49, 49, 53, 53, 56, 56, 57, 57, 63, 63, 65, 65, 65, 65, 73, 73, 74, 74, 75, 75, 78, 78, 80, 80, 83, 83, 87, 87, 89, 89, 91, 91, 93, 93, 97, 97, 100, 100, 103, 103, 106, 106, 109, 109, 115, 115, 121, 121, 130, 130, 136, 136, 137, 137, 144, 144], "q = (0, 1/2, 1)": [26, 30, 30, 36, 37, 40, 41, 42, 43, 48, 51, 52, 55, 55, 56, 57, 59, 60, 60, 60, 61, 62, 64, 64, 67, 70, 71, 72, 74, 77, 78, 78, 78, 83, 84, 84, 85, 88, 88, 88, 88, 90, 91, 94, 94, 99, 99, 99, 101, 106, 108, 109, 109, 109, 113, 113, 116, 126, 127, 132, 133, 136, 137, 142, 144, 147], "q = (0, 0, 3/2)": [34, 34, 34, 34, 41, 41, 41, 41, 41, 41, 43, 43, 55, 55, 55, 55, 59, 59, 61, 61, 61, 61, 67, 67, 73, 73, 73, 73, 78, 78, 80, 80, 80, 80, 82, 82, 83, 83, 83, 83, 91, 91, 91, 91, 97, 97, 101, 101, 101, 101, 108, 108, 110, 110, 110, 110, 120, 120, 136, 136, 139, 139, 139, 139, 143, 143]}, "dispersion_cm-1": {"(ζ, 0, 0)": {"ζ = 0": [0, 0, 0, 23, 23, 46, 48, 48, 49, 51, 51, 53, 53, 56, 57, 57, 58, 58, 60, 64, 65, 65, 65, 70, 70, 71, 71, 72, 75, 75, 80, 81, 83, 85, 87, 87, 87, 88, 88, 90, 90, 91, 93, 93, 97, 97, 98, 101, 103, 103, 105, 106, 108, 112, 113, 113, 115, 123, 127, 130, 133, 134, 135, 135, 138, 150], "ζ = 3/4*": [28, 29, 31, 33, 37, 40, 41, 44, 45, 47, 48, 49, 54, 54, 55, 57, 58, 58, 60, 60, 63, 63, 64, 67, 69, 71, 73, 74, 76, 76, 77, 79, 81, 81, 82, 83, 84, 86, 86, 89, 89, 91, 91, 93, 94, 95, 99, 100, 103, 103, 107, 108, 109, 111, 113, 113, 113, 128, 129, 133, 136, 137, 137, 141, 144, 145], "ζ = 3/2": [26, 30, 30, 36, 37, 40, 41, 42, 43, 48, 51, 52, 55, 55, 56, 57, 59, 60, 60, 60, 61, 62, 64, 64, 67, 70, 71, 72, 74, 77, 78, 78, 78, 83, 84, 84, 85, 88, 88, 88, 88, 90, 91, 94, 94, 99, 99, 99, 101, 106, 108, 109, 109, 109, 113, 113, 116, 126, 127, 132, 133, 136, 137, 142, 144, 147]}, "(ζ, ζ, 0)": {"ζ = 0": [0, 0, 0, 23, 23, 46, 48, 48, 49, 51, 51, 53, 53, 56, 57, 57, 58, 58, 60, 64, 65, 65, 65, 70, 70, 71, 71, 72, 75, 75, 80, 81, 83, 85, 87, 87, 87, 88, 88, 90, 90, 91, 93, 93, 97, 97, 98, 101, 103, 103, 105, 106, 108, 112, 113, 113, 115, 123, 127, 130, 133, 134, 135, 135, 138, 150], "ζ = 1/3*": [23, 26, 27, 36, 36, 38, 41, 45, 46, 47, 50, 52, 52, 56, 56, 57, 57, 58, 60, 62, 62, 62, 64, 67, 69, 70, 72, 74, 75, 77, 78, 78, 81, 82, 84, 85, 86, 87, 88, 89, 89, 90, 92, 93, 95, 96, 99, 101, 101, 106, 107, 108, 109, 110, 112, 113, 116, 126, 128, 131, 132, 136, 137, 140, 141, 148], "ζ = 1/2": [26, 30, 30, 36, 37, 40, 41, 42, 43, 48, 51, 52, 55, 55, 56, 57, 59, 60, 60, 60, 61, 62, 64, 64, 67, 70, 71, 72, 74, 77, 78, 78, 78, 83, 84, 84, 85, 88, 88, 88, 88, 90, 91, 94, 94, 99, 99, 99, 101, 106, 108, 109, 109, 109, 113, 113, 116, 126, 127, 132, 133, 136, 137, 142, 144, 147]}, "(0, 0, ζ)": {"ζ = 0": [0, 0, 0, 23, 23, 46, 48, 48, 49, 51, 51, 53, 53, 56, 57, 57, 58, 58, 60, 64, 64, 65, 65, 70, 70, 71, 72, 72, 75, 75, 80, 80, 83, 85, 87, 87, 88, 88, 88, 90, 90, 91, 91, 93, 93, 97, 97, 98, 103, 103, 105, 106, 108, 108, 113, 113, 123, 123, 127, 133, 134, 134, 135, 135, 138, 151], "ζ = 3/4*": [23, 23, 34, 34, 40, 40, 41, 41, 44, 47, 50, 50, 54, 54, 55, 57, 57, 61, 61, 62, 64, 64, 66, 68, 69, 69, 73, 77, 77, 78, 78, 79, 79, 81, 81, 82, 82, 83, 88, 88, 89, 92, 92, 92, 93, 93, 100, 100, 104, 104, 106, 106, 111, 111, 111, 112, 115, 130, 130, 130, 136, 137, 139, 139, 140, 147], "ζ = 3/2": [34, 34, 34, 34, 41, 41, 41, 41, 41, 41, 43, 43, 55, 55, 55, 55, 59, 59, 61, 61, 61, 61, 67, 67, 73, 73, 73, 73, 78, 78, 80, 80, 80, 80, 82, 82, 83, 83, 83, 83, 91, 91, 91, 91, 97, 97, 101, 101, 101, 101, 108, 108, 110, 110, 110, 110, 120, 120, 136, 136, 139, 139, 139, 139, 143, 143]}}, "density_of_states": {"bin_width_cm-1": 10, "percent_of_modes": [0, 1, 4, 4, 8, 11, 10, 10, 14, 9, 10, 5, 3, 7, 3, 0]}, "mean_frequency_cm-1": 82, "mean_frequency_by_element_cm-1": {"Rb": 72, "Cd": 94, "Br": 87}, "debye_temperature_of_the_mean_frequency_K": 157, "widest_gap_cm-1": 0, "zero_point_energy_meV_per_atom": 15.2, "vibrational_free_energy_meV_per_atom": {"50 K": 13, "100 K": 4, "200 K": -31, "298 K": -78, "600 K": -266, "1000 K": -575}, "vibrational_entropy_J_per_K_mol_atoms": {"50 K": 11.1, "100 K": 24.6, "200 K": 40.7, "298 K": 50.4, "600 K": 67.7, "1000 K": 80.4}, "isochoric_heat_capacity_J_per_K_mol_atoms": {"50 K": 16.0, "100 K": 22.0, "200 K": 24.1, "298 K": 24.6, "600 K": 24.9, "1000 K": 24.9}, "isochoric_specific_heat_at_298_K_J_per_g_K": 0.29, "mean_on_site_force_constant_N_per_m": {"Rb": 29, "Cd": 69, "Br": 40}, "rms_displacement_along_one_axis_at_298_K_Å": {"Rb": 0.171, "Cd": 0.136, "Br": 0.155}, "rms_displacement_along_one_axis_at_0_K_Å": {"Rb": 0.057, "Cd": 0.046, "Br": 0.054}, "rms_displacement_by_axis_at_298_K_Å": {"Rb": {"c": 0.163, "perpendicular to c": 0.175}, "Cd": {"c": 0.131, "perpendicular to c": 0.138}, "Br": {"c": 0.152, "perpendicular to c": 0.156}}}, "ground_state": {"method": "r²SCAN+rVV10", "program": "dft", "energy_above_hull_meV_per_atom": 0, "magnetic_order": "none"}, "notes_on_the_results": {"notes": ["The zone's boundary is listed only where a wave doubles the cell. The softest mode there has 47% of its kinetic energy on Br and 44% on Rb. Rb moves furthest.", "The spectrum has no gap wider than 6 cm⁻¹."]}, "run_times": {"this_property": ["r²SCAN+rVV10 single point (22 atoms, 16 k-points): 18 s on 4 vCPUs (AMD EPYC).", "r²SCAN+rVV10 single point, 56 runs: from 9 s (22 atoms, 16 k-points) to 44 s (44 atoms, 8 k-points) on 16 vCPUs, summing to 22 min.", "r²SCAN DFPT permittivity and Born charges with their ground state (22 atoms, 3×3×3 k-mesh, further k-points of its own for the field's response): 22 s on 16 vCPUs (AMD EPYC).", "phonopy, phonon spectrum and thermal properties from given force constants (22 atoms): 5 s on 4 vCPUs (Intel Xeon).", "phonopy, phonon density of states from given force constants (22 atoms): 2 s on 4 vCPUs (Intel Xeon).", "phonopy, phonon dispersion from given force constants (22 atoms): 2 s on 4 vCPUs (Intel Xeon).", "Together these used 6.1 vCPU-hours."]}}